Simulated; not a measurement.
{"formula": "ScZrGa3", "space_group": "Cmcm", "property": "relaxed structure and formation energy", "method": {"name": "r²SCAN", "program": "dft", "known_error": "On alloys and other crystals with few anions or none in our tests, it missed measured formation enthalpies by 0.05 eV per atom and volumes by 1.5% on average. Its competing phases and elements may have used any of our builds. Put on one zero, their energies agreed within 0.13 meV per atom in nine of ten, but about one magnetic run in fifty ended in another state."}, "notes": ["DFT took every step of the relaxation. No distortion of lower symmetry was looked for, except any that an order of spins or orbitals brings, so the crystal may be unstable against one.", "The hull is built from a list of measured and predicted phases of these elements, in the same method. Most of those were relaxed by a learned potential and then loosely by DFT, which in a few left the potential's cell as it was.", "In our tests the cohesive energies of 22 transition metals missed by 0.4 eV per atom on average, and a compound carries its elements' errors in proportion.", "The states at the Fermi level are averaged over about 0.1 eV.", "A label such as Ga1 counts that element's sites, in the structure's order.", "The formation energy is relative to hcp Sc (ferromagnetic in r²SCAN, unlike the real metal; the moments lower that metal by about 40 meV per Sc atom), ω-Zr (lower in r²SCAN than its usual form) and α-Ga.", "Our list of phases has no other structure of this formula, so none was compared."], "caution": "Some of these results are doubtful; see the notes after them.", "values": {"formation_energy_eV_per_atom": -0.628, "energy_above_hull_meV_per_atom": 46, "cohesive_energy_eV_per_atom": 4.28, "band_gap_eV": 0.0, "states_at_fermi_level_per_eV_per_atom": 0.45, "unenhanced_sommerfeld_coefficient_mJ_per_K2_per_mol_of_atoms": 1.05, "density_g_per_cm3": 6.3, "volume_Å3_per_atom": 18.21, "magnetic_order": "none", "dimensions_of_bonding": 3, "is_polar": false, "nearest_neighbours_Å": {"Ga–Ga": 2.43, "Zr–Ga": 2.85, "Sc–Ga": 2.94}, "neighbours": {"Sc": "12 Ga at 2.94 to 3.12 Å and 2 Sc at 3.42 Å", "Zr": "7 Ga (5 at 2.85 and 2 at 2.91 Å) and 6 Zr (4 at 3.32 and 2 at 3.42 Å)", "Ga1": "3 Ga (1 at 2.44 and 2 at 2.53 Å), 2 Zr at 2.91 Å and 4 Sc at 2.94 Å", "Ga2": "3 Ga (2 at 2.43 and 1 at 2.44 Å) and 6 Sc (4 at 2.98 and 2 at 3.03 Å)", "Ga3": "2 Ga at 2.53 Å (111° apart), 5 Zr at 2.85 Å and 2 Sc at 3.12 Å"}, "lowest_mixture_of_other_formulas": [{"formula": "Sc3Ga5", "space_group": "Pnma", "share_of_atoms": 0.533, "formation_energy_eV_per_atom": -0.655, "structure_is_from": "the Materials Project"}, {"formula": "Zr2Ga3", "space_group": "Fdd2", "share_of_atoms": 0.333, "formation_energy_eV_per_atom": -0.686, "structure_is_from": "the Materials Project"}, {"formula": "ZrGa", "space_group": "I4_1/amd", "share_of_atoms": 0.133, "formation_energy_eV_per_atom": -0.724, "structure_is_from": "the Materials Project"}], "energy_above_that_mixture_meV_per_atom": 46}, "structure": {"cell": {"a": 3.421, "b": 25.492, "c": 4.176}, "sites": [["Sc", "4c", 0, 0.0738, 0.25], ["Zr", "4c", 0, 0.7879, 0.25], ["Ga", "4c", 0, 0.38, 0.25], ["Ga", "4c", 0, 0.4756, 0.25], ["Ga", "4c", 0, 0.6759, 0.25]], "relaxed_in": "r²SCAN", "before_relaxation": {"source": "a calculated one from the Alexandria database", "space_group": "Cmcm", "cell": {"a": 3.4, "b": 25.8, "c": 4.223}, "sites": [["Sc", "4c", 0, 0.074, 0.25], ["Zr", "4c", 0, 0.7874, 0.25], ["Ga", "4c", 0, 0.3795, 0.25], ["Ga", "4c", 0, 0.4753, 0.25], ["Ga", "4c", 0, 0.6767, 0.25]]}}, "notes_on_the_results": {"notes": ["Started from a learned potential's guess instead, DFT relaxes the crystal into another form, which isn't clearly lower.", "No lower state came from starting with parallel or opposed spins."]}, "run_times": {"relaxation_and_ground_state": ["The learned potential PET-MAD, first guess at the structure, which DFT may not use (10 atoms): 14 s on 4 vCPUs (AMD EPYC).", "r²SCAN single point, 17 runs (10 atoms): from 6 s (240 k-points, light settings) to 43 s (243 k-points, spin-polarised, light settings) on 4 vCPUs, summing to 6.0 min.", "r²SCAN single point, 9 runs: from 9 s (10 atoms, 640 k-points) to 30 s (20 atoms, 120 k-points, spin-polarised, light settings) on 16 vCPUs (AMD EPYC), summing to 2.9 min.", "r²SCAN relaxation, 2 runs (10 atoms): 14 s (405 k-points, 5 steps) and 22 s (200 k-points, 11 steps) on 16 vCPUs (AMD EPYC).", "r²SCAN relaxation (10 atoms, 100 k-points, 5 steps): 9 s on 4 vCPUs (AMD EPYC).", "r²SCAN single point with band energies (10 atoms, 384 k-points, bands at 239 k-points): 12 s on 16 vCPUs (AMD EPYC).", "Together these used 85 vCPU-minutes."]}}